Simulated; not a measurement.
{"formula": "BaMgPdSn2", "space_group": "P4/nmm", "property": "Mössbauer parameters", "of": {"nucleus": "119Sn"}, "method": {"name": "r²SCAN", "program": "dft", "known_error": "In our tests its isomer shifts missed 27 measured ones by 0.12 mm/s on average, and its splittings were typically a quarter off, and too large for tin(II)."}, "notes": ["The parameters are for atoms at rest. Velocities are for the γ ray of 23.87 keV. The splitting has the sign of eQVzz, for the excited level's tabulated quadrupole moment Q of −132 mb (Stone, IAEA, INDC(NDS)-0833, 2021). A site's number counts its element's sites in the structure's order.", "The isomer shift is against CaSnO₃ or SnO₂, from the density at the nucleus by a straight line that is fitted to the measured shifts of 27 sites. How well it ranks similar crystals hasn't been tested.", "Spin–orbit coupling is left out, which can move the gradients at and beside Sn. In our tests it moved some heavy elements' by next to nothing, and Bi's in Bi₂Se₃ by over half."], "values": {"sites": {"Sn1": {"isomer_shift_mm_per_s": 2.01, "quadrupole_splitting_mm_per_s": 0.99, "Vzz_1e21_V_per_m2": -12.0, "asymmetry": 0, "Vzz_axis": "along c"}, "Sn2": {"isomer_shift_mm_per_s": 1.95, "quadrupole_splitting_mm_per_s": -0.36, "Vzz_1e21_V_per_m2": 4.35, "asymmetry": 0, "Vzz_axis": "along c (towards a neighbouring Pd)"}}, "mean_isomer_shift_mm_per_s": 1.98}, "structure": {"origin_choice": 2, "cell": {"a": 4.781, "c": 11.684}, "sites": [["Ba", "2c", 0.25, 0.25, 0.2625], ["Mg", "2a", 0.75, 0.25, 0], ["Pd", "2c", 0.25, 0.25, 0.615], ["Sn", "2b", 0.75, 0.25, 0.5], ["Sn", "2c", 0.25, 0.25, 0.8488]], "relaxed_in": "r²SCAN", "starting_structure": "a calculated one from the Open Quantum Materials Database"}, "ground_state": {"method": "r²SCAN", "program": "dft", "energy_above_hull_meV_per_atom": 25, "magnetic_order": "none"}, "notes_on_the_results": {"notes": ["By Löwdin's projections, Sn1's valence shell holds 1.43 s and 2.63 p electrons, of which the p orbital along the axis of Vzz holds 0.99 electrons, and the two across it 0.82 each on average; Sn2's valence shell holds 1.53 s and 3.62 p electrons, of which the p orbital along the axis of Vzz holds 1.17 electrons, and the two across it 1.22 each on average. These counts move charge from anions to cations, so they compare only between sites with like neighbours, and to about 0.03 electron. In our tests an imbalance of under 0.2 electron followed the gradient poorly. In a few test crystals an s electron was worth about +3.6 mm/s of shift, and a p electron −0.4."]}, "run_times": {"this_property": ["r²SCAN single point with electric field gradients, 2 runs (10 atoms): 10 s (726 k-points) and 14 s (1,440 k-points) on 16 vCPUs (AMD EPYC).", "r²SCAN single point (10 atoms, 384 k-points): 31 s on 4 vCPUs (AMD EPYC).", "Together these used 8.5 vCPU-minutes."]}}